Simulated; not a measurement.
{"formula": "CsRhF5", "space_group": "Imma", "property": "orbital make-up of the electronic states", "method": {"name": "r²SCAN, with Löwdin's projections of the states", "program": "our DFT code", "known_error": "In our tests on 61 crystals, our DFT code and VASP agreed within 0.05 eV on a centre and 1 point on a share nine times in ten, but another choice of orbitals often changes a share by 10 to 60% of itself, and typically moves a centre by 0.1 eV, or by 0.3 for an early metal's d and 0.7 for a metal's p."}, "notes": ["Our DFT code projects the states on free atoms' orbitals, made orthogonal by Löwdin's method, and our own script averages over energy, so counts and shares are approximate.", "A shell's centre is the mean energy of the middle 80% of its filled states, over all its element's atoms, and its marks are the means around their 10% and 90% points. Its count includes its share of the bonds, so a formally empty shell has one too.", "What a shell has below the lowest energy that is counted, as in the 2s bands of N, O and F, is left out, so its count can be short.", "Energies are from the valence-band top, and states are counted down to −12 eV, or −17 for Cs 5p. A shell may have gaps between its marks, so its centre is a mean and needn't be a level. Weight in a distant band can pull a mark far out, and the centre too.", "The shares of the highest filled and the lowest empty state are means over any states that are degenerate with them. Those within 0.3 eV can differ, since a flatter band nearby can outweigh that state.", "The rest of the states lies in shells that aren't named, such as most elements' outer s, or in no orbital, as between the atoms. Most metals' empty p shells aren't projected on, so their neighbours' counts and shares take in part of that weight.", "The empty d shell of Cs isn't projected on, so the other atoms' shares take in part of that weight.", "These states are calculated without spin–orbit coupling, which would split Cs 5p.", "The remaining notes are on the crystal's structure and ground state.", "r²SCAN can choose the wrong magnetic order, or give one to a crystal that really has none."], "caution": "The crystal's structure or ground state is in some doubt; see the notes after the results.", "structure": {"cell": {"a": 7.622, "b": 8.466, "c": 8.31}, "sites": [["Cs", "4e", 0, 0.25, 0.7149], ["Rh", "4c", 0.25, 0.25, 0.25], ["F", "4e", 0, 0.25, 0.3235], ["F", "8g", 0.25, 0.0267, 0.25], ["F", "8i", 0.196, 0.25, 0.0283]], "relaxed_in": "r²SCAN", "starting_structure": "a calculated one from the Alexandria database"}, "values": {"filled_shells": {"Cs 5p": {"electrons_per_atom": 6.0, "centre_eV": -5.56, "lower_mark_eV": -6.4, "upper_mark_eV": -4.1}, "Rh 4d": {"electrons_per_atom": 6.6, "centre_eV": -3.21, "lower_mark_eV": -6.4, "upper_mark_eV": -0.2}, "F 2p": {"electrons_per_atom": 5.5, "centre_eV": -3.52, "lower_mark_eV": -6.0, "upper_mark_eV": -1.6}}, "shares_within_0.3_eV_of_the_valence_band_top_percent": {"Rh 4d": 59, "F 2p": 39, "the rest": 2}, "shares_within_0.3_eV_of_the_conduction_band_bottom_percent": {"Rh 4d": 63, "F 2p": 35, "the rest": 2}, "shares_of_the_highest_filled_state_percent": {"Rh 4d": 59, "F 2p": 39, "the rest": 3}, "shares_of_the_lowest_empty_state_percent": {"Rh 4d": 63, "F 2p": 35, "the rest": 2}}, "ground_state": {"method": "r²SCAN", "program": "our DFT code", "energy_above_hull_meV_per_atom": 32, "magnetic_order": "antiferromagnetic"}, "notes_on_the_results": {"notes": ["The highest energy at which Cs 5p holds most of the states is −5.75 eV, with no empty range between that and the next filled states.", "The remaining notes are on the crystal's structure and ground state.", "The crystal lies 32 meV per atom above another structure of this formula, one built by analogy in space group P2_12_12_1.", "Without a U, the gap in r²SCAN of a compound with moments on an open d shell can be several times too narrow.", "The ground state leaves out spin–orbit coupling, which is strong on Rh, and can change or remove the moments, and with them the order and any gap."]}, "run_times": {"this_property": ["Our DFT code, r²SCAN single point with density of states (14 atoms, 5×5×5 k-mesh, 10×10×10 k-mesh for the density of states, spin-polarised): 63 s on 16 vCPUs (AMD EPYC)."]}}